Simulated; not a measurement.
{"title": "Dissociative adsorption, on bare MgO(100): AlMe₃ monomer dissociates at its bond to Me", "sort": "dissociative adsorption", "process": "Steps of this sort occur in chemical vapour and atomic layer deposition. These molecules and this surface are one of many combinations that were calculated for comparison, and need not be a working process.", "equation": "AlMe₃ → AlMe₂* + Me*", "notation": "A star marks what is bound to the surface. Me is methyl. AlMe₃ arrives as a monomer. Such compounds can form dimers or chains, and the energies leave out what it takes to part those.", "surface": "bare MgO(100)", "molecules": ["AlMe₃, trimethylaluminium (TMA)"], "series": [{"series": "on several surfaces: AlMe₃ monomer dissociates at its bond to Me", "what_changes": "the surface", "here": "bare MgO(100)"}, {"series": "on bare MgO(100): MMe₃ dissociates at its bond to Me", "what_changes": "the central atom M", "here": "Al (monomer)"}], "method": {"slab": "The slab was cut from the bulk crystal, with 3 planes, of which the lowest is held. Its back is bare and relaxed. The cell has r²SCAN+rVV10's own lattice constants. For this record DFT relaxed all but the 32 held atoms of the slab's 96 (Mg₄₈O₄₈), in a periodic cell of 11.87 by 11.87 Å at 90° (1.41 nm²) that is 20 Å high.", "dft": "Plane-wave PAW DFT in our DFT code, with a cutoff of 540 eV (around which the plane waves fade out), the Γ point alone, Gaussian smearing of 0.01 eV and a dipole correction. Each gas is one molecule in a box, at the same cutoff. Structures were converged on r²SCAN+rVV10's own forces, to 0.03 eV/Å unless a doubt says otherwise, by our optimiser, in which a learned potential only chooses the next point. Each energy is then a single point with a search for lower electronic states, magnetic ones included. The values in HSE06-D3(BJ), rev-vdW-DF2, RPBE and ωB97M-V are such single points on r²SCAN+rVV10's structures, and not those methods' own minima or saddles. RPBE has no dispersion term, so can put a state that dispersion binds, as it does a large adsorbed molecule, far too high.", "search": "Paths were searched with the potential PET-MAD (PET-MAD-S 1.6, learned from r²SCAN without spin), with D3(BJ) added. From 2 choices of reacting atoms it relaxed 191 poses with the bonds half made, tried to climb from 6 of them to saddles, and drove the bonds from 52 other starts, and found 53 paths, repeats included. A second learned potential made 115 further searches for saddles and relaxed 200 poses of the adsorbed gas. The path that is given began as the second potential's proposal. 2 of the lowest paths were then tried in DFT. The record gives one that runs downhill from the gas if there is one, and otherwise the lowest, preferring those without side reactions. Each saddle has a negative curvature in DFT, and was followed down on both sides. A lower path, or another reaction altogether, may exist. Any barrier between the gas and the path's start wasn't searched for in DFT.", "zero_point_terms": "They are harmonic, from the vibrations of 17 atoms at and around the reacting bonds, with all the others held. Each is for r²SCAN+rVV10's own states, and needn't suit a method whose value is between others. None is given for a value whose free molecule isn't wholly among those atoms.", "warnings": "The optimiser's points go through the program's interface for dynamics, which can warn of a trajectory's energy whenever the search jumps to an unrelated structure. A real change of electronic state at a given structure shows against its single point, and is then listed as a doubt."}, "known_errors": ["This sort of step missed our check against measurements. Against 2 measured activation energies of water's and methanol's sticking on Si(001), with zero-point terms added, r²SCAN+rVV10 was off by 0.45 eV on average (123% of their mean size), and too low in each. On the same structures the error was 0.27 eV (74%) in HSE06-D3(BJ), 0.33 eV (92%) in rev-vdW-DF2, 0.15 eV (40%) in RPBE. An apparent activation energy of sticking is only a rough measure of the saddle's energy from the gas. No precursor was checked.", "In 97 random steps of this kind, searched with one potential, a second search with twice the tries found a path more than 0.1 eV lower, or one with no barrier, in 16, where barriers averaged 0.9 eV. Three slower ones hadn't ended, and neither search can find a mechanism that wasn't among its routes.", "On our structures, mostly of non-metals, VASP's single points repeated 133 of r²SCAN+rVV10's barriers to 0.008 eV on average (1% of their mean size), and 159 reaction energies to 0.012 eV (1%). A finer k-mesh moved such values by under 0.01 eV on average (under 1%), and by 0.17 eV at most.", "Energies are electronic ones, extrapolated to no smearing, with no zero-point, thermal or entropy terms and no spin–orbit coupling. They hold for this slab and coverage, and the slab's size wasn't varied for this case."], "reacting_bonds": {"site_and_mechanism": "with the molecule's Al brought to an O atom bonded to five Mg, and its C to a Mg atom bonded to five O, across the bond between those", "bonds_to_form": ["Al97–O90", "C102–Mg74"], "bonds_to_break": ["Al97–C102"], "bonds_free_to_break_or_stay": ["O90–Mg74"]}, "outcome": "One saddle was found on the path.", "values": [{"quantity": "barrier", "definition": "The energy of the saddle less that of the path's start.", "eV": {"r²SCAN+rVV10": 2.16, "HSE06-D3(BJ)": 2.13, "rev-vdW-DF2": 2.02, "RPBE": 1.98, "ωB97M-V": 2.09}, "agreement": "The slab's 4 methods with dispersion span 0.14 eV, or 6% of r²SCAN+rVV10's value.", "zero_point_term_to_add_eV": {"r²SCAN+rVV10": -0.06}}, {"quantity": "saddle's energy from the gas", "definition": "The energy of the saddle less that of the reactants apart. It's negative where the saddle lies below the gas's level.", "eV": {"r²SCAN+rVV10": 0.12, "HSE06-D3(BJ)": -0.18, "rev-vdW-DF2": 0.36, "RPBE": 1.33, "ωB97M-V": 0.08}, "agreement": "The slab's 4 methods with dispersion disagree on the sign, and span 0.54 eV, or 450% of r²SCAN+rVV10's value. RPBE, without dispersion, has the same sign as r²SCAN+rVV10."}, {"quantity": "reverse barrier", "definition": "The energy of the saddle less that of the path's end.", "eV": {"r²SCAN+rVV10": 0.05, "HSE06-D3(BJ)": 0.06, "rev-vdW-DF2": 0.06, "RPBE": 0.13, "ωB97M-V": 0.03}, "agreement": "The slab's 4 methods with dispersion span 0.03 eV.", "zero_point_term_to_add_eV": {"r²SCAN+rVV10": -0.01}}, {"quantity": "adsorption energy", "definition": "The energy of the path's start less that of the reactants apart. It's negative where the gas binds, before it reacts. Only places near the reacting sites were searched.", "eV": {"r²SCAN+rVV10": -2.03, "HSE06-D3(BJ)": -2.31, "rev-vdW-DF2": -1.66, "RPBE": -0.65, "ωB97M-V": -2.01}, "agreement": "The slab's 4 methods with dispersion agree on the sign, and span 0.65 eV, or 32% of r²SCAN+rVV10's value. RPBE, without dispersion, has the same sign as r²SCAN+rVV10."}, {"quantity": "reaction energy", "definition": "The energy of the path's end less that of the reactants apart. It's negative where the step releases energy. The product is the minimum in which this path ends, and may not be the lowest.", "eV": {"r²SCAN+rVV10": 0.07, "HSE06-D3(BJ)": -0.25, "rev-vdW-DF2": 0.3, "RPBE": 1.2, "ωB97M-V": 0.05}, "agreement": "The slab's 4 methods with dispersion disagree on the sign, and span 0.55 eV. RPBE, without dispersion, has the same sign as r²SCAN+rVV10."}], "rate_constants": {"about": "log₁₀ of rates in s⁻¹ over one saddle at one site, by harmonic transition-state theory. Each takes its method's energies, and r²SCAN+rVV10's quantum vibrations of the atoms that the zero-point terms cover, with those under 50 cm⁻¹ raised to that. The spread is that of the methods with dispersion. It isn't the whole error, since tunnelling, other paths, anharmonic motion and the other atoms' entropy are left out. None is given where a barrier is too low for the theory, or from a molecule that the method binds by under 3kT. They haven't been checked against measurements, and aren't rates of growth or etching.", "tables": [{"of": "From the path's start over the saddle. The molecule can desorb instead, so this doesn't rank gases by how readily they react.", "rates": [{"celsius": 100, "log10_per_second": {"r²SCAN+rVV10": -15.2, "HSE06-D3(BJ)": -14.8, "rev-vdW-DF2": -13.4, "RPBE": -12.8, "ωB97M-V": -14.3}, "spread_in_decades": 1.8}, {"celsius": 200, "log10_per_second": {"r²SCAN+rVV10": -9.1, "HSE06-D3(BJ)": -8.8, "rev-vdW-DF2": -7.7, "RPBE": -7.3, "ωB97M-V": -8.5}, "spread_in_decades": 1.4}, {"celsius": 300, "log10_per_second": {"r²SCAN+rVV10": -5.2, "HSE06-D3(BJ)": -4.9, "rev-vdW-DF2": -4.0, "RPBE": -3.6, "ωB97M-V": -4.6}, "spread_in_decades": 1.2}, {"celsius": 400, "log10_per_second": {"r²SCAN+rVV10": -2.4, "HSE06-D3(BJ)": -2.2, "rev-vdW-DF2": -1.4, "RPBE": -1.1, "ωB97M-V": -1.9}, "spread_in_decades": 1.0}]}, {"of": "Backwards from the path's end over the saddle.", "rates": [{"celsius": 100, "log10_per_second": {"r²SCAN+rVV10": 11.8, "HSE06-D3(BJ)": 11.7, "rev-vdW-DF2": 11.7, "RPBE": 10.8, "ωB97M-V": null}}, {"celsius": 200, "log10_per_second": {"r²SCAN+rVV10": 12.0, "HSE06-D3(BJ)": 11.9, "rev-vdW-DF2": 11.9, "RPBE": 11.2, "ωB97M-V": null}}, {"celsius": 300, "log10_per_second": {"r²SCAN+rVV10": 12.1, "HSE06-D3(BJ)": 12.0, "rev-vdW-DF2": 12.0, "RPBE": 11.4, "ωB97M-V": null}}, {"celsius": 400, "log10_per_second": {"r²SCAN+rVV10": 12.1, "HSE06-D3(BJ)": 12.1, "rev-vdW-DF2": 12.1, "RPBE": 11.6, "ωB97M-V": null}}]}]}, "notes": ["A separate search over sites and conformers found no product of this equation alone that lies more than 0.05 eV below this path's."], "states": {"about": "All of these are r²SCAN+rVV10's, unless a key names another method. An atom's number is its place in the cell, and a bonded neighbour is any atom within about 1.3 times the sum of the covalent radii, which at a saddle can be a mere contact. Energies count from the surface before the step, with any arriving gas far away. An imaginary wavenumber is from DFT's curvature along a direction that the optimiser's model gave, so its size is a lower limit. Stiff vibrations are the harmonic ones above 1300 cm⁻¹, of the atoms around the reacting bonds alone. A slab's gap and edges are those of the whole thin slab at its k-points, surface states and underside included, so they aren't the material's own. Where a molecule has no bound empty level, its LUMO is a state of its box. The dipole is the whole cell's, and is positive where its positive end is on top.", "in_order": [{"state": "the surface before the step", "is": "a minimum", "lengths_Å": {"O90–Mg74": 2.1}, "bonded_neighbours_Å": {"Mg74": "O58 2.08, O90 2.10, O89 2.10, O85 2.10, O86 2.10", "O90": "Mg74 2.10, Mg79 2.10, Mg78 2.10, Mg75 2.10, Mg42 2.12"}, "bader_charges_e": {"Mg74": 1.74, "O90": -1.74}, "gap_eV": {"r²SCAN+rVV10": 4.09, "HSE06-D3(BJ)": 4.89}, "band_edges_from_the_vacuum_eV": {"r²SCAN+rVV10": {"highest_filled": -5.45, "lowest_empty": -1.36}, "HSE06-D3(BJ)": {"highest_filled": -6.1, "lowest_empty": -1.22}}, "dipole_e_Å": 0.0}, {"state": "the arriving gas", "is": "a molecule of AlC₃H₉", "lengths_Å": {"Al97–C102": 1.95}, "stiff_vibrations_per_cm": [1442, 1446, 3004, 3067, 3096], "bonded_neighbours_Å": {"Al97": "C98 1.95, C102 1.95, C106 1.95", "C102": "H103 1.09, H104 1.09, H105 1.10, Al97 1.95"}, "bader_charges_e": {"Al97": 2.35, "C102": -0.75}, "homo_lumo_gap_eV": {"r²SCAN+rVV10": 5.74, "HSE06-D3(BJ)": 6.39}}, {"state": "the path's start", "is": "a minimum", "energy_eV": -2.03, "lengths_Å": {"Al97–O90": 1.86, "C102–Mg74": 2.67, "Al97–C102": 2.0, "O90–Mg74": 2.19}, "stiff_vibrations_per_cm": [1444, 1468, 2974, 3028, 3071], "bonded_neighbours_Å": {"Mg74": "O85 2.04, O86 2.10, O89 2.11, O58 2.13, O90 2.19, C102 2.67", "O90": "Al97 1.86, Mg79 2.18, Mg75 2.18, Mg74 2.19, Mg78 2.21, Mg42 2.37", "Al97": "O90 1.86, C106 1.99, C102 2.00, C98 2.01", "C102": "H103 1.09, H104 1.10, H105 1.10, Al97 2.00, Mg74 2.67"}, "bader_charges_e": {"Mg74": 1.75, "O90": -1.78, "Al97": 2.42, "C102": -0.74, "sum over the atoms from the gas": -0.06}, "gap_eV": {"r²SCAN+rVV10": 4.17, "HSE06-D3(BJ)": 4.97}, "dipole_e_Å": -0.4, "other_bonds_since_the_reactants": "Mg78–C98 formed"}, {"state": "the saddle", "is": "a saddle", "energy_eV": 0.12, "lengths_Å": {"Al97–O90": 1.84, "C102–Mg74": 2.19, "Al97–C102": 3.1, "O90–Mg74": 2.34}, "angles_deg": {"C102–Al97–O90": 75, "Mg74–O90–Al97": 108, "Al97–C102–Mg74": 77, "O90–Mg74–C102": 89}, "imaginary_wavenumber_per_cm": 145, "stiff_vibrations_per_cm": [1435, 1448, 2907, 2958, 3014], "bonded_neighbours_Å": {"Mg74": "O85 2.11, O86 2.18, O89 2.21, O90 2.34, C102 2.19", "O90": "Al97 1.84, Mg79 2.14, Mg75 2.24, Mg78 2.24, Mg74 2.34, Mg42 2.35", "Al97": "O90 1.84, O94 2.15, C98 1.96, C106 1.96", "C102": "H105 1.10, H103 1.10, H104 1.11, Mg74 2.19"}, "bader_charges_e": {"Mg74": 1.73, "O90": -1.77, "Al97": 2.42, "C102": -0.57, "sum over the atoms from the gas": -0.01}, "gap_eV": {"r²SCAN+rVV10": 2.45, "HSE06-D3(BJ)": 3.12}, "dipole_e_Å": -0.63, "other_bonds_since_the_reactants": "Mg78–C98 and O94–Al97 formed, and O58–Mg74 parted"}, {"state": "the path's end", "is": "a minimum", "energy_eV": 0.07, "lengths_Å": {"Al97–O90": 1.88, "C102–Mg74": 2.16, "Al97–C102": 3.7, "O90–Mg74": 2.47}, "stiff_vibrations_per_cm": [1440, 1441, 2929, 2979, 3006], "bonded_neighbours_Å": {"Mg74": "O85 2.09, O86 2.18, O89 2.21, O90 2.47, C102 2.16", "O90": "Al97 1.88, Mg79 2.10, Mg78 2.18, Mg75 2.30, Mg74 2.47, Mg42 2.48", "Al97": "O90 1.88, O94 1.92, C98 1.96, C106 1.96", "C102": "H105 1.10, H104 1.10, H103 1.10, Mg74 2.16"}, "bader_charges_e": {"Mg74": 1.72, "O90": -1.76, "Al97": 2.43, "C102": -0.57, "sum over the atoms from the gas": 0.0}, "gap_eV": {"r²SCAN+rVV10": 2.17, "HSE06-D3(BJ)": 2.83}, "dipole_e_Å": -0.76, "other_bonds_since_the_reactants": "O94–Al97 formed, and O58–Mg74 parted"}]}, "structures": {"about": "Positions in Å of the reacting groups and the atoms that hold them, with the vacuum along +z. The slab is periodic in its plane, so two bonded atoms may be printed a cell apart. The minima and saddles are r²SCAN+rVV10's.", "the path's start": "Mg42 7.40 4.43 8.10; O58 5.93 2.97 8.15; Mg74 5.85 2.91 10.27; Mg75 5.87 5.98 10.21; Mg78 8.95 2.89 10.28; Mg79 8.92 5.98 10.23; O85 4.41 1.46 10.23; O86 4.43 4.46 10.21; O89 7.39 1.47 10.23; O90 7.40 4.45 10.47; O94 10.37 4.45 10.22; Al97 7.47 4.23 12.31; C98 9.02 3.06 12.82; H99 8.77 2.92 13.88; H100 9.99 3.57 12.81; H101 9.18 2.04 12.46; C102 5.76 3.38 12.91; H103 4.91 4.07 12.92; H104 5.98 3.12 13.95; H105 5.38 2.44 12.48; C106 7.78 6.03 13.10; H107 8.71 6.53 12.80; H108 6.98 6.76 12.95; H109 7.88 5.90 14.19", "the saddle": "Mg42 7.38 4.42 8.13; O58 5.94 2.97 8.11; Mg74 5.86 2.91 10.70; Mg75 5.88 5.95 10.25; Mg78 8.90 2.73 10.13; Mg79 8.90 6.13 10.13; O85 4.41 1.45 10.25; O86 4.42 4.47 10.23; O89 7.41 1.42 10.19; O90 7.56 4.49 10.47; O94 10.20 4.46 10.52; Al97 8.62 4.41 11.97; C98 9.06 2.70 12.83; H99 8.66 2.82 13.84; H100 10.14 2.53 12.92; H101 8.59 1.79 12.45; C102 5.90 3.23 12.87; H103 4.84 3.43 13.12; H104 6.42 4.08 13.36; H105 6.18 2.35 13.47; C106 8.73 6.12 12.93; H107 9.35 6.90 12.48; H108 7.75 6.55 13.13; H109 9.19 5.90 13.90", "the path's end": "Mg42 7.38 4.42 8.11; O58 5.94 2.98 8.10; Mg74 5.82 2.86 10.76; Mg75 5.89 5.94 10.27; Mg78 8.85 2.72 10.15; Mg79 8.88 6.16 10.12; O85 4.39 1.44 10.22; O86 4.44 4.47 10.23; O89 7.39 1.41 10.20; O90 7.66 4.51 10.58; O94 10.29 4.47 10.57; Al97 8.95 4.45 11.95; C98 9.08 2.72 12.86; H99 8.61 2.90 13.84; H100 10.11 2.40 13.04; H101 8.52 1.88 12.45; C102 5.70 2.98 12.92; H103 4.64 3.08 13.22; H104 6.20 3.84 13.39; H105 6.07 2.10 13.46; C106 9.00 6.13 12.96; H107 9.21 7.07 12.43; H108 8.07 6.27 13.51; H109 9.80 6.04 13.71"}, "run_times": ["search for the step's paths with the learned potential PET-MAD and D3(BJ) (109 atoms): 5,553 s on 16 vCPUs (AMD EPYC).", "first guesses at the step's saddles with the learned potential PET-MAD and D3(BJ) (109 atoms): 314 s on 16 vCPUs (AMD EPYC).", "searches for saddles and their ends with a learned potential, and not DFT, 3 runs (109 atoms): 2 to 123 s each on one shared H100.", "turning groups about their bonds, with no energies: 2 s on 4 vCPUs (Intel Xeon).", "relaxations with a learned potential, and not DFT, 2 runs (109 atoms): 21 to 45 s each on one shared H100.", "checks of the proposed structures with the learned potential PET-MAD and D3(BJ), 2 runs (109 atoms): 15 to 155 s each on 8 vCPUs (AMD EPYC, Intel Xeon).", "r²SCAN+rVV10 relaxation in our DFT code, with the learned potential PET-MAD choosing the steps, 4 runs (96 to 109 atoms): 43 to 50 s each on 16 vCPUs (AMD EPYC, Intel Xeon).", "r²SCAN+rVV10 single point in our DFT code, with a search for lower electronic states, 7 runs (96 to 109 atoms): 54 to 105 s each on 16 vCPUs (AMD EPYC, AMD EPYC 9755, Intel Xeon, Intel Xeon 6975P-C).", "r²SCAN+rVV10 relaxation of a molecule in our DFT code, with the learned potential PET-MAD choosing the steps (13 atoms): 27 s on 8 vCPUs (AMD EPYC).", "r²SCAN+rVV10 single point of a molecule in our DFT code, with a search for lower electronic states (13 atoms): 34 s on 8 vCPUs (AMD EPYC).", "r²SCAN+rVV10 search for saddles and their ends in our DFT code, with the learned potential PET-MAD choosing the steps (109 atoms): 358 s on 16 vCPUs (AMD EPYC).", "search for the lowest product with the learned potential PET-MAD and D3(BJ) (109 atoms): 179 s on 16 vCPUs (Intel Xeon).", "rev-vdW-DF2 single point of a molecule in our DFT code, with a search for lower electronic states (13 atoms): 18 s on 8 vCPUs (AMD EPYC).", "RPBE single point of a molecule in our DFT code, with a search for lower electronic states (13 atoms): 9 s on 8 vCPUs (AMD EPYC).", "HSE06-D3(BJ) single point of a molecule in our DFT code, with a search for lower electronic states (13 atoms): 23 s on 8 vCPUs (AMD EPYC).", "ωB97M-V single point of a molecule in our DFT code, with a search for lower electronic states (13 atoms): 65 s on 8 vCPUs (AMD EPYC).", "rev-vdW-DF2 single point in our DFT code, with a search for lower electronic states (96 atoms): 48 s on 16 vCPUs (Intel Xeon 6975P-C).", "RPBE single point in our DFT code, with a search for lower electronic states (96 atoms): 25 s on 16 vCPUs (AMD EPYC).", "HSE06-D3(BJ) single point in our DFT code, with a search for lower electronic states (96 atoms): 15 s on one H100.", "ωB97M-V single point in our DFT code, with a search for lower electronic states (96 atoms): 27 s on one H100.", "rev-vdW-DF2 single points on 3 structures in our DFT code, with a search for lower electronic states (109 atoms): 388 s on 16 vCPUs (Intel Xeon).", "RPBE single points on 3 structures in our DFT code, with a search for lower electronic states (109 atoms): 74 s on 16 vCPUs (AMD EPYC).", "HSE06-D3(BJ) single points on 3 structures in our DFT code, with a search for lower electronic states (109 atoms): 48 s on one H100.", "ωB97M-V single points on 3 structures in our DFT code, with a search for lower electronic states (109 atoms): 73 s on one H100.", "r²SCAN+rVV10 force constants by finite differences in our DFT code, 4 runs (96 to 109 atoms): 399 to 2,124 s each on 16 vCPUs (AMD EPYC, Intel Xeon, Intel Xeon 6975P-C).", "r²SCAN+rVV10 force constants by finite differences in our DFT code (13 atoms): 126 s on 8 vCPUs (AMD EPYC)."]}